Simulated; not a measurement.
{"formula": "Ni9Ge2As", "space_group": "P4/mmm", "property": "Bader charges", "method": {"name": "r²SCAN, with Bader's analysis of the density", "program": "our DFT code", "known_error": "In our tests on over 100 crystals, our DFT code's and VASP's mean charges of an element differed by 0.01 e in the median, and by about 0.3 e at most, in perchlorates, where our DFT code's match a calculation with all the electrons."}, "notes": ["Sites are numbered by element in the order of the structure's list, and are given only where an element's atoms differ by 0.05 e or more.", "A Bader charge is not an oxidation state: in a salt it's usually smaller, and in an alloy it also counts how the atoms share the space.", "Our own script averages the atoms' charges, and gives any maximum of the density on a bond between two like atoms of a non-metal or metalloid to those atoms.", "Electrons between the atoms, as in an electride, count as an atom's unless the density has a maximum there."], "values": {"mean_charges_e": {"Ni": -0.03, "Ge": 0.22, "As": -0.14}, "charges_of_unlike_sites_e": {"Ni1": 0.04, "Ni2": -0.08, "Ni3": -0.07, "Ni4": -0.01}, "mean_basin_volumes_Å3": {"Ni": 10.5, "Ge": 12.4, "As": 13.8}}, "structure": {"cell": {"a": 3.537, "c": 10.616}, "sites": [["Ni", "1a", 0, 0, 0], ["Ni", "2e", 0, 0.5, 0.5], ["Ni", "2g", 0, 0, 0.3327], ["Ni", "4i", 0, 0.5, 0.1668], ["Ge", "2h", 0.5, 0.5, 0.3352], ["As", "1c", 0.5, 0.5, 0]], "relaxed_in": "r²SCAN", "starting_structure": "a calculated one from the Alexandria database"}, "ground_state": {"method": "r²SCAN", "program": "our DFT code", "energy_above_hull_meV_per_atom": 20, "magnetic_order": "none"}, "run_times": {"this_property": ["Our DFT code, r²SCAN single point with Bader charges (12 atoms, 726 k-points): 45 s on 4 vCPUs (AMD EPYC)."]}}